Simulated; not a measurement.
{"film": "amorphous In–Ga oxide (In:Ga = 2:1)", "defect": "one added H", "method": "Plane-wave PAW DFT in VASP 6.6.1, with the potentials In_d, Ga_d_GW, Zn, O and H, at 450 eV, in a periodic amorphous cell of about 72 metal atoms, made self-consistent at the one k-point (¼, ¼, ¼). Each run begins with a rough one in PBEsol, which in a charged cell gives a BRMIX warning, as it starts from neutral atoms. Every run is a single point at a structure that r²SCAN relaxed in our DFT code, in a cell that a learned potential had quenched. A defect's structure is a minimum from a search about one site. It needn't be the lowest there, nor its charge the stable one. The cell has one defect for about 100 O, and a uniform background cancels any charge. Its O are matched to the perfect film's by the least movement, which also names any vacant site, and a distance from the defect is from the nearest of that site and its H. r²SCAN and LAK are meta-GGAs, and HSE06 is a screened hybrid. A quadrupole coupling, as NMR sees it, is C_Q = eQV_zz/h, where V_zz is the largest principal value in size of the electric field gradient at the nucleus, with the atoms at rest and no spin. η is that tensor's asymmetry, from 0 to 1, and near 1 the sign of C_Q means little. Q is 2.85783 for ²H, −25.58 for ¹⁷O, 772 for ¹¹⁵In, 107 for ⁷¹Ga and 122 for ⁶⁷Zn, in mb (Pyykkö, Mol. Phys. 116, 1328, 2018), the last good to 8%. The cores are frozen, so their polarisation is left out. The atoms described are any H, any hydroxyl's O, the nearest metal to any H on metal and, where electrons are trapped, the nearby metal or pair of metals whose spheres gain most s electrons in r²SCAN. Beside an H, those must also match the metals that hold the electrons in our DFT code. If that leaves no O or no metal, the most changed one is added, which is that within 4 Å whose 1s level the defect moves most, up or down. In, Ga and Zn count as bonded to O within 2.65, 2.35 and 2.5 Å, and to H within 2.45, 2.2 and 2.25, and H to O within 1.3.", "film's_making": "The film is modelled by 8 cubic, periodic and stoichiometric cells of 180 atoms, with no surface and no hydrogen of their own. A learned potential cooled each from a melt, at 10 K/ps from 1,900 to 700 K, at no pressure. r²SCAN relaxed the cells to zero pressure, though a cube keeps a shear stress of about 1 GPa, and aged them: it put a vacancy (neutral, and +2) or a proton at each O, or a hydride beside each metal atom, relaxed, undid that and relaxed again, and kept any form that was over 0.04 eV lower with no O–O or metal–metal bond. A wider search can still find lower ones. A sputtered or ALD film isn't made so, and its structure may differ.", "known_errors": "Against PySCF's r²SCAN with all electrons in 11 small molecules, the gradients at In, Ga and Zn were on average 10 to 12% too small with the usual potentials, and 2 to 4% with semicore ones, which free the next s and p shells. With either they were about 4% too small at O, and 3% too large at H. In four cells of amorphous InGaZnO₄, semicore potentials raised In's by 10%, Ga's by 9% and Zn's by 4%. No value here is corrected for that. In five defects' cells with the usual potentials, a cutoff of 600 eV or four k-points moved an element's in r²SCAN by under 1% on average. No larger cell was tried, and no second code has repeated a film.", "lab_check": "Against seven measured couplings of Zn, Ga and O in crystalline oxides and hydroxides, r²SCAN's median miss was 20%, which misses our bar of 15%, LAK's 20% and HSE06's 18%. r²SCAN's were 20 to 26% too small at three Ga, 43% at the one Zn, and up to 17% too large at three O. With semicore potentials, which we tried afterwards, its median miss was 18%. We found none at In or H, or in a film.", "series": "Quadrupole couplings: added H atoms in amorphous In–Ga oxide (In:Ga = 2:1)", "cell": {"name": "cell 7, site 137", "atoms_with_no_defect": "In48 Ga24 O108", "side_Å": 13.21, "film's_density_g/cm³": 6.44}, "charge": "−1", "hydrogen_is": "a hydroxyl", "atoms_within_4_Å_of_the_defect_or_described_below,_by_their_numbers_in_this_cell,_xyz_in_Å": "H 180: 0.00 0.00 0.00; O 136: -0.42 -0.77 0.42; O 77: 0.11 0.23 -1.86; In 20: -0.40 -1.93 -1.61; Ga 66: -1.27 1.40 -1.79; In 11: 0.25 -0.84 2.50; In 41: -2.61 -0.65 0.41; O 170: -2.39 1.28 -0.35; O 140: 1.69 0.66 2.21; O 126: 2.95 0.28 -0.63; O 152: -1.81 -0.05 2.56; O 137: 1.57 -2.31 1.56; In 22: 1.99 0.99 -2.47; In 27: 3.09 -0.68 1.31; O 100: 1.64 -2.48 -1.86; O 151: -0.50 3.11 -1.73; O 97: -2.99 -1.17 -1.68; Ga 51: -1.29 -3.88 -0.06", "about_this_form": ["Its H is bonded as at charge +1, and metals nearby trap the two further electrons. Except in Ga-rich films with no In, such forms nearly always lie over their site's form at +1 in HSE06, even with the Fermi level at the conduction edge."], "nuclei": [{"nucleus": "²H of atom 180", "is": "a hydroxyl's H", "neighbours_(and_how_many_O_each_metal_has)": "nearest O at 0.974 and 1.87 Å; its O has In at 2.19 Å (6 O), In at 2.20 Å (6 O), In at 2.34 Å (4 O)", "C_Q_MHz": {"r²SCAN": 0.27, "LAK": 0.269, "HSE06": 0.272}, "η": {"r²SCAN": 0.04, "LAK": 0.05, "HSE06": 0.04}}, {"nucleus": "¹⁷O of atom 136", "is": "a hydroxyl's O", "neighbours_(and_how_many_O_each_metal_has)": "In at 2.19 Å (6 O), In at 2.20 Å (6 O), In at 2.34 Å (4 O); H at 0.974 Å", "from_the_defect_Å": 0.97, "in_the_perfect_film": "Ga at 1.84 Å (4 O), In at 2.05 Å (4 O), In at 2.13 Å (6 O)", "moved_from_there_Å": 1.4, "in_the_perfect_film_in_r²SCAN": {"C_Q_MHz": 4.26, "η": 0.46}, "C_Q_MHz": {"r²SCAN": -5.63, "LAK": -5.97, "HSE06": -5.6}, "η": {"r²SCAN": 0.57, "LAK": 0.49, "HSE06": 0.61}}, {"nucleus": "⁷¹Ga of atom 51", "is": "a metal with a share of the trapped electrons", "neighbours": "O at 1.86, 1.87 and 1.99 Å; nearest metal In at 2.64 Å", "from_the_defect_Å": 4.09, "in_the_perfect_film": "O at 1.82, 1.82, 1.84 and 1.92 Å; nearest metal In at 3.14 Å", "moved_from_there_Å": 0.33, "s_electrons_gained_in_r²SCAN": 0.12, "in_the_perfect_film_in_r²SCAN": {"C_Q_MHz": 22.5, "η": 0.59}, "C_Q_MHz": {"r²SCAN": -28.6, "LAK": -30.6, "HSE06": -29.8}, "η": {"r²SCAN": 0.96, "LAK": 0.9, "HSE06": 0.94}}, {"nucleus": "¹¹⁵In of atom 20", "is": "a metal with a share of the trapped electrons", "neighbours": "O at 2.11, 2.13, 2.24 and 2.34 Å; nearest metal Ga at 2.64 Å", "from_the_defect_Å": 2.55, "in_the_perfect_film": "O at 2.04, 2.05, 2.05 and 2.08 Å; nearest metal Ga at 3.08 Å", "moved_from_there_Å": 0.51, "s_electrons_gained_in_r²SCAN": 0.07, "in_the_perfect_film_in_r²SCAN": {"C_Q_MHz": -151, "η": 0.61}, "C_Q_MHz": {"r²SCAN": -232, "LAK": -246, "HSE06": -255}, "η": {"r²SCAN": 0.38, "LAK": 0.36, "HSE06": 0.37}}], "other_atoms_within_4_Å": {"columns": "the atom (and its neighbours), its distance from the defect in Å, C_Q in MHz in the perfect film in r²SCAN, the same here in r²SCAN, LAK and HSE06, and η here in r²SCAN", "rows": ["O 77 (In2Ga) 1.87 5.39 5.16 4.83 5.41 0.27", "Ga 66 (4 O) 2.60 13.9 15.3 15.4 16.0 0.29", "In 11 (6 O, was 5 O) 2.65 -205 -166 -165 -176 0.47", "In 41 (6 O) 2.73 -224 -283 -280 -297 0.53", "O 170 (InGa2) 2.74 6.00 5.67 5.25 5.91 0.64", "O 140 (In2Ga) 2.86 4.64 4.40 4.05 4.61 0.75", "O 126 (In3Ga) 3.03 3.35 3.05 2.84 3.25 0.40", "O 152 (In3Ga) 3.14 1.97 -1.50 -1.37 -1.60 0.68", "O 137 (In4) 3.20 4.72 4.44 4.24 4.56 0.25", "In 22 (6 O) 3.32 138 114 114 120 0.33", "In 27 (6 O) 3.42 143 -148 -147 -154 0.85", "O 100 (In3) 3.51 3.66 4.32 4.00 4.54 0.39", "O 151 (In2Ga, was In3Ga) 3.60 -2.80 4.31 4.03 4.52 0.74", "O 97 (In3) 3.63 4.98 5.50 5.11 5.83 0.26"]}, "run_times": ["r²SCAN ground state, with core levels and field gradients, in VASP, 2 runs (180 to 181 atoms): 565 to 745 s each on 16 vCPUs (AMD EPYC, Intel Xeon).", "LAK ground state, with core levels and field gradients, in VASP (181 atoms): 1,017 s on 16 vCPUs (AMD EPYC).", "HSE06 ground state, with core levels and field gradients, in VASP (181 atoms): 2,977 s on 16 vCPUs (Intel Xeon)."]}